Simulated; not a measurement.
{"formula": "LiTaO3", "space_group": "R3c", "property": "spontaneous polarisation and its reversal", "method": {"name": "r²SCAN, by the Berry phase along a path from a relaxed non-polar structure, at 0 K", "program": "The DFT code, with our own scripts for that structure, the path, the branch and the barrier", "known_error": "In our tests on 22 ferroelectric phases, the polarisation at 0 K was typically 28% from the one measured at finite temperature and usually too high, by half or more in all five with barriers under 5 meV per atom. At worst it was 6.6 times the measured one in SrBi₂Ta₂O₉ and 3.5 times in Sn₂P₂S₆, or 1.9 and 2.3 times other published values, which we took up only after seeing those misses. No measurement tests the barrier or the field."}, "notes": ["The polarisation is the change from the reference, a non-polar structure halfway to the reversed crystal, on the one branch that the Berry phase follows over 6 points of a path from there to the crystal, which are interpolated and not relaxed. It is the charge that this route carries, and one that moves other atoms, or turns whole molecules, can give another size or the opposite sign.", "The reference was relaxed with its symmetry held, and is given with its own axes, origin and order of sites.", "The shifts of the crystal's sites run from the reference to the crystal, and are measured from the mean of the O atoms.", "The reference is the top of the path. Another route could be easier.", "The ideal field comes from the path's steepest slope of the energy against the polarisation, with the whole crystal turning over at once. Real crystals switch at far lower fields, by moving the walls between domains, if they don't break down first.", "Of two possible references that were found, DFT was given only the one that a learned potential, PET-OMat, chose after relaxing each itself. No value here is the potential's.", "The values leave out spin–orbit coupling.", "The remaining notes are on the crystal's structure and ground state.", "In a wide-gap oxide of Ti, V, Nb, Ta, Mo or W, the gap in r²SCAN is typically 0 to 15% below the measured edge of absorption, by our tests.", "With spin–orbit coupling a gap in r²SCAN is usually too narrow, so it needn't be nearer the real one than the gap without."], "caution": "The crystal's structure or ground state is in some doubt; see the notes after the results.", "values": {"spontaneous_polarisation_μC_per_cm2": 61.4, "switching_barrier_upper_bound_meV_per_atom": 16.7, "polar_well_depth_upper_bound_meV_per_atom": 16.7, "ideal_switching_field_upper_bound_MV_per_cm": 6.4, "its_components_along_the_axes_μC_per_cm2": {"c": 61.4}, "quanta_between_branches_μC_per_cm2": {"c": 210}, "shifts_along_the_polarisation_Å": {"Li": 0.66, "Ta": 0.2, "O": 0.0}, "reference_band_gap_eV": 3.78, "reference_energy_above_the_crystal_meV_per_atom": 16.7, "reference_structure": {"space_group": "R-3c", "cell": {"a": 5.181, "c": 13.686}, "sites": [["Li", "6a", 0, 0, 0.25], ["Ta", "6b", 0, 0, 0], ["O", "18e", 0.379, 0, 0.25]]}}, "measured": ["The measured spontaneous polarisation is 50 μC/cm², along c (quoted by Li et al., Scientific Reports, 2016).", "Measured: spontaneous polarisation 50 μC/cm² (lithium niobate type, approximate).", "Measured: spontaneous polarisation 50 μC/cm²."], "structure": {"cell": {"a": 5.137, "c": 13.801}, "sites": [["Li", "6a", 0, 0, 0], ["Ta", "6a", 0, 0, 0.2169], ["O", "18b", 0.0472, 0.3437, 0.2857]], "relaxed_in": "r²SCAN", "starting_structure": "a measured one from the Crystallography Open Database"}, "ground_state": {"method": "r²SCAN", "program": "dft", "energy_above_hull_meV_per_atom": 0, "magnetic_order": "none"}, "notes_on_the_results": {"notes": ["The path has a gap at every point that was calculated.", "The remaining notes are on the crystal's structure and ground state.", "Learned potentials relaxed some other structures of this formula and put them higher, and DFT didn't calculate them, so one may still be lower."]}, "run_times": {"this_property": ["The learned potential PET-OMat, screening of polarisation-switching paths (10 atoms, 2 paths): 14 s on 4 vCPUs (AMD EPYC).", "r²SCAN relaxation (10 atoms, 108 k-points, 6 steps): 14 s on 4 vCPUs (AMD EPYC).", "r²SCAN single point (10 atoms, 7×7×7 k-mesh): 3 s on 4 vCPUs (AMD EPYC).", "r²SCAN single point with band energies, 3 runs (10 atoms, 108 k-points): from 4 s (bands at 67 k-points) to 9 s (bands at 15 k-points) on 4 vCPUs, summing to 17 s.", "r²SCAN single point with Berry-phase polarisation, 6 runs (10 atoms, 5×5×5 k-mesh): 5 to 8 s each on 4 vCPUs (AMD EPYC), summing to 41 s.", "Together these used 5.9 vCPU-minutes."]}}